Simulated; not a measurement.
{"formula": "Zr2Ni2Sb", "space_group": "P4/mbm", "property": "relaxed structure and formation energy", "method": {"name": "r²SCAN", "program": "dft", "known_error": "On compounds other than oxides and halides in our tests, it missed measured formation enthalpies by 0.06 eV per atom and volumes by 1.6% on average. Its competing phases and elements may have used any of our builds. Put on one zero, their energies agreed within 0.13 meV per atom in nine of ten, but about one magnetic run in fifty ended in another state."}, "notes": ["A learned potential took the relaxation's first steps, and DFT finished it. No distortion of lower symmetry was looked for, except any that an order of spins or orbitals brings, so the crystal may be unstable against one.", "The values with spin–orbit coupling rest on a further run, with no atom moved. All the others leave it out.", "The hull is built from a list of measured and predicted phases of these elements, in the same method. Most of those were relaxed by a learned potential and then loosely by DFT, which in a few left the potential's cell as it was.", "In our tests the cohesive energies of 22 transition metals missed by 0.4 eV per atom on average, and a compound carries its elements' errors in proportion.", "The states at the Fermi level are averaged over about 0.1 eV.", "The formation energy is relative to ω-Zr (lower in r²SCAN than its usual form), ferromagnetic fcc Ni and rhombohedral Sb.", "Our list of phases has no other structure of this formula, so none was compared."], "values": {"formation_energy_eV_per_atom": -0.602, "energy_above_hull_meV_per_atom": 42, "cohesive_energy_eV_per_atom": 5.25, "band_gap_eV": 0.0, "states_at_fermi_level_per_eV_per_atom": 0.41, "unenhanced_sommerfeld_coefficient_mJ_per_K2_per_mol_of_atoms": 0.96, "density_g_per_cm3": 8.16, "volume_Å3_per_atom": 17.17, "magnetic_order": "none", "formation_energy_with_spin_orbit_eV_per_atom": -0.601, "band_gap_with_spin_orbit_eV": 0.0, "states_at_fermi_level_with_spin_orbit_per_eV_per_atom": 0.41, "dimensions_of_bonding": 3, "is_polar": false, "nearest_neighbours_Å": {"Ni–Ni": 2.42, "Ni–Sb": 2.69, "Zr–Ni": 2.72}, "neighbours": {"Zr": "6 Ni (2 at 2.72 and 4 at 2.74 Å), 4 Sb at 3.14 Å and 5 Zr (1 at 3.23 and 4 at 3.58 Å)", "Ni": "1 Ni at 2.42 Å, 2 Sb at 2.69 Å and 6 Zr (2 at 2.72 and 4 at 2.74 Å)", "Sb": "4 Ni at 2.69 Å and 8 Zr at 3.14 Å [distorted cuboctahedron]"}, "shortest_distances_of_other_pairs_Å": {"Sb–Sb": 3.7}, "lowest_mixture_of_other_formulas": [{"formula": "Zr5NiSb3", "space_group": "P6_3/mcm", "share_of_atoms": 0.483, "formation_energy_eV_per_atom": -0.797, "structure_is_from": "the Materials Project"}, {"formula": "ZrNi3", "space_group": "P6_3/mmc", "share_of_atoms": 0.41, "formation_energy_eV_per_atom": -0.441, "structure_is_from": "the Materials Project"}, {"formula": "Zr3Ni4Sb4", "space_group": "I-42m", "share_of_atoms": 0.107, "formation_energy_eV_per_atom": -0.731, "structure_is_from": "OQMD"}], "energy_above_that_mixture_meV_per_atom": 42}, "structure": {"cell": {"a": 6.808, "c": 3.705}, "sites": [["Zr", "4g", 0.1677, 0.6677, 0], ["Ni", "4h", 0.3744, 0.8744, 0.5], ["Sb", "2b", 0, 0, 0.5]], "relaxed_in": "r²SCAN", "before_relaxation": {"source": "a calculated one from the Alexandria database", "space_group": "P4/mbm", "cell": {"a": 6.87, "c": 3.712}, "sites": [["Zr", "4g", 0.1679, 0.6679, 0], ["Ni", "4h", 0.3744, 0.8744, 0.5], ["Sb", "2b", 0, 0, 0.5]]}}, "notes_on_the_results": {"notes": ["No lower state came from starting with parallel spins."]}, "run_times": {"relaxation_and_ground_state": ["The learned potential PET-OMat, first guess at the structure, which DFT may not use (10 atoms): 6 s on 4 vCPUs (AMD EPYC).", "r²SCAN single point, 5 runs (10 atoms): from 7 s (180 k-points, light settings) to 18 s (504 k-points) on 4 vCPUs (Intel Xeon), summing to 59 s.", "r²SCAN relaxation (10 atoms, 216 k-points, 6 steps): 23 s on 4 vCPUs (Intel Xeon).", "r²SCAN single point with band energies (10 atoms, 252 k-points, bands at 148 k-points): 12 s on 16 vCPUs (Intel Xeon).", "r²SCAN single point with density of states (10 atoms, 108 k-points, 864-point k-mesh for the density of states): 15 s on 4 vCPUs (Intel Xeon).", "r²SCAN+SOC single point with density of states (10 atoms, 108 k-points, 864-point k-mesh for the density of states): 27 s on 16 vCPUs (Intel Xeon).", "Together these used 17 vCPU-minutes."]}}